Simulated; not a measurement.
{"material": "amorphous Ge₄₄Sb₁₉Se₃₇", "family": "selector and phase-change alloys", "design": {"base": "Ge", "second": "Sb", "second_percent": 19, "third": "Se", "third_percent": 37, "fourth": null, "fourth_percent": 0}, "nominal_atomic_percent": {"Ge": 44.0, "Sb": 19.0, "Se": 37.0}, "method": "One cell of this glass, which learned potentials quenched from the melt and DFT then relaxed. One cell's values scatter about the glass's. The melts were cooled under a load, which was chosen to bring six trial glasses near their measured densities. So fast a quench leaves more disorder than a real glass has, and the composition may really crystallise or unmix. VASP then calculated the cells in r²SCAN+rVV10 at one k-point, without spin. A cell counts as relaxed if no force is over 0.15 eV/Å. A learned potential proposes how the ions follow a strain or a field, and directions in which it slides are pinned. That can leave one cell's modulus a fifth too high. The moduli are Voigt's averages, an upper bound. Neighbours are counted within 0.4 Å of the sum of their covalent radii but not across four-membered rings, and their means are over the atoms. The mean bond length averages each kind of bond's median. The formation energy is from the elements' crystals and molecules, whose runs had their own cutoff and k-meshes, with no correction. The electrons' responses are plain r²SCAN's. The spectrum is of independent electrons on a finer mesh, with the empty bands raised by HSE06's shift. Tauc's line is fitted where α is 100,000 to 400,000 per cm. The index is at 1550 nm, from that spectrum alone. The index leaves out the defects' absorption, below the Tauc gap or under 0.25 eV in r²SCAN. A nearly gapless cell's index can be a fifth from the others'.", "check_against_measurements": {"summary": "Against measurements on chalcogenide films and glasses, this method's mean error, and its root-mean-square error in a change, were: density 3% low and 4% (32 cases, and 1 with no value); Young's modulus 14% low and 20% (32 cases); index 7% high and 11% (18 cases); dielectric constant κ 4% high and 24% (8 cases, and 2 with no value); Tauc gap 22% low and 29% (27 cases). Over amorphous materials of all sorts, they were 1% high and 2% for 50 bond lengths, and 1% high and 13% for 53 coordination numbers. Between like materials the Tauc gap did no better than predicting no change. There were too few cases to judge dielectric constant κ. No formation energy or thermal conductivity was compared.", "properties": {"density": {"bar": "met", "least_change_taken_as_resolved": "10%"}, "Young's modulus": {"bar": "missed, with an error in a change of 20%, against a bar of 13% and 44% for predicting no change", "least_change_taken_as_resolved": "22%"}, "refractive index": {"bar": "missed, with an error in a change of 11%, against a bar of 3.5% and 22% for predicting no change", "least_change_taken_as_resolved": "13%"}, "mean bond length": {"bar": "missed, with an error in a change of 2.7% among films, against a bar of 2% and 22% for predicting no change", "least_change_taken_as_resolved": "4%"}, "mean coordination number": {"bar": "missed, with an error in a change of 13% (15% among films), against a bar of 10% and 69% for predicting no change", "least_change_taken_as_resolved": "17%"}}, "failed": {"Tauc gap, between like materials": "an error in a change of 29%, against a bar of 9% and 24% for predicting no change"}}, "atoms_in_the_cell": {"Ge": 43, "Sb": 18, "Se": 36}, "density_g_per_cm3": 5.231, "youngs_modulus_gpa": 40.512, "mean_coordination": 3.134, "mean_bond_length_angstrom": 2.56, "formation_energy_ev_per_atom": -0.054, "refractive_index": 4.205, "tauc_gap_ev": 0.595, "bulk_modulus_gpa": 25.943, "shear_modulus_gpa": 16.339, "hse06_gap_between_levels_at_gamma_ev": 0.622, "failures": ["It gave no response to a field. The electrons didn't reach self-consistency."], "structure_from_the_learned_potential": {"cubic_cell_side_angstrom": 13.783, "positions_angstrom": {"Ge": [[1.672, 8.536, 10.12], [6.115, 8.893, 9.47], [8.093, 7.376, 8.902], [7.585, 9.845, 12.883], [13.646, 9.684, 11.604], [8.776, 9.254, 5.706], [8.914, 3.441, 10.289], [13.625, 0.307, 3.928], [5.959, 4.434, 12.453], [12.217, 3.74, 2.791], [2.509, 1.898, 7.035], [1.558, 5.137, 1.322], [9.664, 7.629, 10.895], [1.449, 9.31, 1.422], [6.452, 13.637, 12.483], [0.61, 4.015, 8.785], [0.943, 10.527, 3.543], [3.869, 1.736, 0.454], [10.13, 12.952, 5.614], [12.751, 9.585, 4.792], [12.817, 7.148, 4.497], [5.506, 6.412, 0.024], [5.948, 2.982, 6.454], [13.185, 6.431, 0.611], [11.155, 0.837, 4.115], [10.534, 10.67, 4.703], [3.731, 7.656, 12.67], [12.484, 4.125, 10.388], [3.168, 10.931, 4.819], [11.852, 5.089, 12.682], [5.829, 7.444, 4.069], [5.845, 2.379, 8.917], [13.192, 0.106, 7.683], [7.445, 3.153, 0.141], [5.216, 10.389, 7.664], [1.479, 6.424, 4.776], [11.6, 8.137, 7.821], [1.512, 12.959, 0.512], [3.665, 5.247, 7.855], [9.387, 2.447, 12.528], [7.676, 12.947, 6.063], [6.739, 10.676, 5.683], [12.131, 0.204, 12.504]], "Sb": [[13.697, 2.512, 6.633], [5.38, 7.025, 6.681], [6.682, 4.813, 9.942], [3.866, 13.482, 6.079], [10.026, 12.161, 0.928], [8.438, 6.925, 4.377], [6.119, 0.905, 4.748], [2.894, 2.837, 9.577], [3.606, 10.095, 13.757], [5.389, 10.041, 3.438], [12.775, 9.107, 0.375], [0.892, 12.493, 9.455], [7.651, 12.939, 8.744], [7.595, 5.199, 6.607], [2.205, 1.488, 3.113], [4.74, 12.816, 8.75], [1.417, 0.928, 11.206], [5.193, 5.329, 2.441]], "Se": [[13.408, 12.258, 2.336], [0.805, 4.289, 3.655], [11.353, 2.996, 13.768], [1.597, 6.807, 12.038], [9.635, 0.13, 12.057], [10.923, 13.102, 7.844], [4.324, 7.472, 10.261], [11.972, 7.55, 10.111], [8.266, 1.714, 8.529], [6.057, 10.561, 11.248], [0.274, 12.668, 5.788], [2.39, 7.274, 2.381], [0.976, 1.644, 0.79], [7.346, 11.817, 0.47], [9.573, 10.194, 2.606], [7.683, 4.343, 2.2], [6.463, 1.137, 0.86], [9.681, 0.596, 2.224], [9.581, 5.846, 12.516], [2.283, 10.647, 11.603], [3.657, 3.681, 5.8], [11.544, 6.184, 2.586], [1.346, 6.067, 7.78], [11.468, 6.283, 6.345], [3.731, 3.704, 12.649], [10.724, 3.102, 4.689], [13.322, 9.578, 7.147], [7.189, 8.048, 0.593], [12.577, 1.647, 10.458], [3.862, 13.668, 12.541], [3.083, 9.614, 6.907], [12.517, 11.826, 10.843], [3.234, 12.964, 2.356], [10.616, 4.354, 8.915], [9.498, 9.38, 8.026], [9.805, 9.771, 12.069]]}}, "structure_relaxed_by_dft": {"cubic_cell_side_angstrom": 13.733, "positions_angstrom": {"Ge": [[1.776, 8.397, 9.928], [6.117, 8.82, 9.485], [8.036, 7.259, 8.868], [7.537, 9.827, 12.84], [13.64, 9.581, 11.474], [8.72, 9.256, 5.712], [8.831, 3.338, 10.261], [13.662, 0.403, 3.961], [5.964, 4.403, 12.432], [12.238, 3.822, 2.741], [2.512, 1.976, 7.206], [1.467, 5.115, 1.316], [9.545, 7.539, 10.875], [1.422, 9.31, 1.419], [6.519, 13.585, 12.386], [0.581, 4.105, 8.766], [0.99, 10.481, 3.59], [3.956, 1.62, 0.529], [10.042, 12.956, 5.591], [12.675, 9.577, 4.753], [12.762, 7.136, 4.528], [5.518, 6.38, 0.053], [5.916, 3.007, 6.252], [13.133, 6.491, 0.581], [11.164, 0.842, 4.119], [10.478, 10.675, 4.697], [3.68, 7.559, 12.653], [12.388, 4.222, 10.392], [3.215, 10.866, 4.862], [11.761, 5.083, 12.707], [5.853, 7.338, 4.02], [5.774, 2.369, 8.709], [13.053, 0.147, 7.703], [7.501, 3.127, 0.127], [5.202, 10.362, 7.718], [1.493, 6.502, 4.778], [11.488, 8.106, 7.788], [1.382, 12.85, 0.508], [3.596, 5.198, 7.633], [9.438, 2.381, 12.482], [7.567, 12.894, 5.994], [6.638, 10.596, 5.629], [12.196, 0.1, 12.43]], "Sb": [[13.632, 2.559, 6.683], [5.351, 6.995, 6.64], [6.61, 4.761, 9.878], [3.723, 13.486, 6.001], [10.101, 12.043, 0.911], [8.472, 6.938, 4.377], [6.06, 0.853, 4.649], [2.948, 3.198, 9.674], [3.575, 10.052, 13.681], [5.335, 9.909, 3.401], [12.766, 9.151, 0.304], [0.888, 12.523, 9.417], [7.563, 12.842, 8.698], [7.596, 5.15, 6.54], [2.442, 1.426, 3.024], [4.686, 12.906, 8.722], [1.421, 1.051, 11.119], [5.285, 5.189, 2.444]], "Se": [[13.365, 12.23, 2.403], [0.836, 4.296, 3.755], [11.333, 3.016, 0.116], [1.547, 6.731, 11.928], [9.659, 0.047, 12.026], [10.805, 12.997, 7.868], [4.311, 7.366, 10.249], [11.856, 7.487, 10.067], [8.191, 1.66, 8.448], [5.956, 10.511, 11.236], [0.248, 12.643, 5.83], [2.449, 7.227, 2.234], [0.994, 1.586, 0.824], [7.363, 11.805, 0.455], [9.499, 10.126, 2.6], [7.787, 4.3, 2.205], [6.475, 1.118, 0.857], [9.744, 0.548, 2.175], [9.479, 5.838, 12.573], [2.284, 10.551, 11.486], [3.578, 3.664, 5.648], [11.496, 6.238, 2.575], [1.281, 6.1, 7.551], [11.354, 6.235, 6.31], [3.75, 3.733, 12.975], [10.632, 3.134, 4.508], [13.224, 9.544, 7.14], [7.117, 8.074, 0.65], [12.578, 1.719, 10.459], [3.923, 13.613, 12.469], [3.048, 9.58, 7.034], [12.458, 11.77, 10.766], [3.216, 12.763, 2.334], [10.526, 4.265, 8.886], [9.429, 9.409, 8.041], [9.743, 9.712, 11.988]]}}, "run_times": ["melt and quench on a learned NEP in LAMMPS, and an anneal on PET-MAD-S 1.6, 6 runs (97 to 103 atoms): 822 to 1,546 s each on 4 vCPUs (AMD EPYC, Intel Xeon).", "r²SCAN+rVV10 relaxation in VASP, 6 runs (97 to 103 atoms): 530 to 1,042 s each on 16 vCPUs (AMD EPYC, Intel Xeon).", "r²SCAN response to a field in VASP, with no result, 3 runs: 70 to 5,368 s each on 16 vCPUs (AMD EPYC, Intel Xeon).", "r²SCAN+rVV10 elastic constants in VASP, 5 runs (97 to 103 atoms): 840 to 1,307 s each on 16 vCPUs (AMD EPYC, Intel Xeon).", "HSE06 levels in VASP, 4 runs (97 to 103 atoms): 206 to 257 s each on 16 vCPUs (AMD EPYC).", "r²SCAN optical spectrum in VASP, 4 runs (97 to 103 atoms): 292 to 614 s each on 16 vCPUs (AMD EPYC, Intel Xeon).", "r²SCAN response to a field in VASP (103 atoms): 1,457 s on 16 vCPUs (Intel Xeon).", "r²SCAN+rVV10 force constants in VASP (103 atoms): 703 s on 16 vCPUs (AMD EPYC).", "r²SCAN+rVV10 elastic constants in VASP, with no result: 267 s on 16 vCPUs (AMD EPYC)."]}